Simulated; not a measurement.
{"material": "amorphous Zr₆₃N₃₇", "nominal_atomic_percent": {"N": 37.0, "Zr": 63.0}, "how_its_cells_were_made": "The learned potential PET-MAD-S 1.6 cooled 6 melts of about 100 atoms (starting temperature 3500 to 4100 K) at 240 to 760 K/ps, with its pressure corrected to DFT's, to 45% of their starting temperature, and then to 300 K in a few ps. VASP, in r²SCAN at one k-point, without spin, then relaxed each glass's atoms and volume at 0 K. Springs keep nitrogen atoms from pairing while a cell is hot, so a real melt might lose that nitrogen as gas. So fast a quench leaves more disorder than a real glass has, and the composition may really crystallise or unmix.", "cell": "Number 3 of 5. One cell's values scatter about the glass's.", "atoms_in_the_cell": {"N": 38, "Zr": 64}, "structure": {"method": "A learned potential's quench, relaxed in r²SCAN by VASP.", "cubic_cell_side_angstrom": 11.784, "positions_angstrom": {"N": [[8.58, 0.48, 1.76], [8.86, 1.22, 7.78], [2.53, 0.39, 10.53], [2.32, 1.4, 2.84], [8.27, 4.01, 4.47], [0.61, 9.34, 10.86], [10.68, 4.06, 2.9], [6.72, 9.43, 6.85], [1.42, 10.5, 7.8], [8.38, 9.22, 9.62], [3.29, 9.41, 4.32], [7.51, 6.57, 8.02], [2.76, 4.4, 6.2], [11.47, 7.92, 1.97], [8.57, 1.08, 4.87], [3.47, 8.32, 8.08], [9.71, 6.46, 6.12], [5.93, 2.81, 8.22], [0.03, 1.83, 10.8], [7.83, 6.78, 3.72], [1.78, 4.47, 8.95], [7.92, 5.92, 0.54], [4.16, 10.01, 1.34], [4.59, 5.8, 8.51], [4.01, 3.79, 0.27], [6.9, 10.8, 4.39], [8.09, 9.33, 2.34], [0.34, 8.52, 5.23], [2.33, 6.88, 2.64], [4.61, 10.03, 10.24], [11.4, 1.67, 1.89], [5.49, 0.58, 2.06], [10.19, 3.47, 7.0], [9.7, 6.25, 10.2], [0.07, 11.71, 5.44], [0.45, 1.69, 7.92], [5.15, 6.05, 2.31], [5.53, 2.69, 5.37]], "Zr": [[4.97, 11.62, 11.7], [4.43, 7.42, 4.11], [3.38, 11.05, 8.87], [4.21, 2.25, 1.77], [5.55, 7.52, 7.28], [4.8, 4.27, 6.7], [10.39, 2.36, 9.09], [4.11, 7.87, 1.32], [10.48, 8.4, 9.95], [11.36, 9.79, 0.93], [10.38, 4.56, 5.14], [1.36, 8.67, 3.36], [4.35, 7.91, 10.04], [1.72, 2.37, 9.55], [5.04, 10.31, 5.55], [9.42, 2.22, 3.17], [4.68, 2.44, 10.38], [7.32, 1.48, 9.26], [1.55, 1.17, 0.65], [3.34, 4.98, 10.39], [8.74, 5.06, 2.53], [2.65, 6.12, 7.74], [1.99, 5.7, 4.79], [9.34, 11.12, 8.99], [10.46, 1.4, 6.19], [11.66, 7.04, 6.84], [6.44, 10.12, 8.98], [6.27, 1.08, 4.07], [7.67, 5.87, 5.67], [5.91, 4.31, 3.61], [1.51, 8.6, 9.04], [7.33, 8.69, 4.65], [8.34, 10.05, 0.22], [0.09, 5.51, 9.92], [0.77, 2.95, 3.33], [1.34, 7.38, 0.18], [7.16, 1.78, 0.93], [3.31, 11.23, 3.0], [0.33, 0.09, 3.37], [3.39, 2.64, 4.7], [0.06, 5.82, 2.57], [7.64, 7.24, 10.29], [0.82, 3.76, 7.05], [6.04, 10.29, 2.34], [6.45, 4.81, 8.91], [10.2, 7.7, 4.17], [9.99, 6.96, 0.6], [5.9, 4.96, 0.51], [11.36, 3.57, 0.67], [3.08, 5.0, 1.94], [7.13, 7.46, 1.83], [2.41, 8.91, 6.27], [2.52, 10.17, 11.69], [8.61, 8.32, 7.34], [8.78, 4.37, 11.06], [1.68, 0.55, 6.62], [7.82, 11.42, 6.41], [9.49, 5.28, 8.11], [8.96, 11.02, 3.38], [11.31, 10.03, 6.64], [4.96, 1.23, 7.08], [10.21, 0.81, 0.32], [7.75, 2.83, 6.33], [0.41, 11.45, 9.7]]}}, "density": {"method": "The volume that VASP's r²SCAN gave after the learned potential's quench.", "known_error": "Against 31 measured amorphous metals it was 3% high on average, and its root-mean-square error in a change was 9%.", "g_per_cm3": 6.47}, "resistivity": {"method": "Calculated by the Kubo–Greenwood formula, in r²SCAN without spin, by our plane-wave PAW DFT code, at 500 eV on a shifted 3×3×3 mesh. The formula's delta function is broadened to a half-width of 0.1 eV at 1/e of its height. The conductivity is averaged over the axes. The structure is VASP's relaxed one, with no thermal motion, so the temperature enters only by the Fermi function. Spin–orbit coupling, localisation beyond the cell, and a real sample's impurities, voids and surfaces are left out.", "known_error": "It narrowly missed our bar on 93 measured amorphous metals with under 40% of Mn, Fe and Co. It was about 10% low on average, and the root-mean-square error of the logarithm was 26% (32% among films), against 53% for one constant. By a split made afterwards, the 71 that are based on transition metals give 21% against 28%, with 83% of clearly different pairs in the right order, where our bar is 85%. All ten that measure over 300 µΩ cm came out at 0.4 to 0.7 of that. Only one of the 93 held nitrogen, and none was a boride or phosphide of an early transition metal.", "at_300_k_microohm_cm": 251.0, "at_other_broadenings_microohm_cm": {"0.05 eV": 267.0, "0.2 eV": 256.0, "0.4 eV": 246.0}, "notes_on_the_results": {"cautions": ["The ten checked alloys that were calculated at over 200 µΩ cm came out at 0.5 to 1.4 of their measured values, and mostly too low."]}}, "density_of_states": {"method": "Our sums over the same levels, in r²SCAN without spin, by our plane-wave PAW DFT code, each broadened by exp(−x²/s²) with s = 0.15 eV, and counting both spins.", "known_error": "It wasn't checked against measurements. A measured Sommerfeld coefficient is larger than the bare one, by the electrons' coupling to vibrations and spins.", "at_the_fermi_level_per_ev_and_atom": 0.52}, "run_times": ["r²SCAN ground state and Kubo–Greenwood sums in our DFT code (102 atoms): 180 s on 16 vCPUs (AMD EPYC)."]}